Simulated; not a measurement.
{"formula": "Pd2Te3", "space_group": "R-3", "property": "band gap", "method": {"name": "HSE06, without phonons or spin–orbit coupling", "program": "dft", "known_error": "In our tests HSE06 closed several narrow gaps, of up to 0.3 eV, and an optical one of 0.75 eV. A zero can also be false where the real crystal has a lower symmetry."}, "notes": ["The calculation keeps the crystal's symmetry, so it could miss a gap that needs orbitals or charges to order, or atoms to pair."], "values": {"band_gap_eV": 0.0, "band_gap_with_spin_orbit_eV": null}, "structure": {"cell": {"a": 7.103, "c": 16.859}, "sites": [["Pd", "3a", 0, 0, 0], ["Pd", "3b", 0, 0, 0.5], ["Pd", "6c", 0, 0, 0.1699], ["Te", "18f", 0.0019, 0.3377, 0.0849]], "relaxed_in": "r²SCAN", "starting_structure": "a calculated one from the Open Quantum Materials Database"}, "ground_state": {"method": "r²SCAN", "program": "dft", "energy_above_hull_meV_per_atom": 21, "band_gap_eV": 0.0, "band_gap_with_spin_orbit_eV": 0.0, "magnetic_order": "none"}, "notes_on_the_results": {"notes": ["HSE06 with spin–orbit coupling wasn't run, since so plain a metal would have no gap with it either."]}, "run_times": {"this_property": ["HSE06 single point with band energies (10 atoms, 4×4×4 k-mesh, bands at 8 k-points): 52 s on 16 vCPUs (AMD EPYC).", "HSE06 single point (10 atoms, 4×4×4 k-mesh): 20 s on 16 vCPUs (AMD EPYC).", "Together these used 19 vCPU-minutes."]}}